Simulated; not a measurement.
{"formula": "CaMnFeP2", "space_group": "I-4m2", "property": "optical response and colour of a metal", "method": {"name": "r²SCAN", "program": "dft", "known_error": "In our tests on 21 metals, its reflectance near 633 nm missed the measured one by 4 percentage points in the median, but by 19 to 28 in copper, TiN and AuAl₂, and in an earlier test by 38 in VN."}, "notes": ["The spectrum is that of independent particles, without local fields or spin–orbit coupling. The free electrons' damping isn't calculated, but taken as 0.1 eV. The transitions between bands are smeared by 0.1 eV, and their lifetimes, which would smooth peaks and dips, are left out.", "A reflectance is a flat surface's at normal incidence, and the colour is that of its mirror reflection in daylight. They and ε are means over polarisations. The film is free-standing and has that mean ε, and the sunlight is AM1.5G. The sphere is far smaller than the wavelength, and a value for a range is a mean over photon energy. The dip is the lowest clear local minimum from 390 to 750 nm, and its place is only rough.", "These are the figures of the magnetic order that is given, and can change much with that order. The plasma energy and colour can be far off if the moments are false.", "The lowest plasmon is taken as the first energy at which ε₁ rises through zero with an ε₂ under 2, or under 5 if that zero is sharp. The strongest peak of energy loss can lie far higher. Over 8 eV ε₁ often grazes zero, so the plasmon can be many eV wide, and another zero could have counted. Its energy hasn't been tested against measurement.", "The remaining notes are on the crystal's structure and ground state.", "r²SCAN puts the magnetic metals Cr, Fe and Co too low in energy beside many of their compounds, so one that has been made can seem unstable, most of all where that element is among its competing phases.", "r²SCAN can give a metal moments that are too large, or that the real one lacks, and can choose the wrong order."], "caution": "The crystal's structure or ground state is in some doubt; see the notes after the results.", "values": {"unscreened_plasma_energy_of_free_electrons_eV": 1.7, "least_unscreened_plasma_energy_over_polarisations_eV": 1.59, "polarisation_of_plasmon_and_onset": "none, as they are those of the mean ε", "lowest_plasmon_eV": 17.79, "interband_onset_eV": null, "reflectance_percent": {"450 nm": 38, "550 nm": 44, "633 nm": 47, "650 nm": 45}, "permittivity_at_633_nm": {"ε1": 7.7, "ε2": 18}, "dip_in_reflectance": {"wavelength_nm": 720, "reflectance_percent": 42}, "interband_ε2": {"0.5 eV": 22, "0.75 eV": 18, "1 eV": 18, "1.25 eV": 16, "1.5 eV": 17, "2 eV": 18, "3 eV": 10, "5 eV": 8.6}, "colour_CIELAB": {"L*": 72, "a*": 3, "b*": 7, "C*": 8}, "sunlight_absorbed_by_an_opaque_piece_percent": 56, "daylight_through_a_10_nm_film_percent": 32, "width_of_hyperbolic_range_eV": 0.0, "absorption_of_a_small_sphere_in_water_um2_per_um3": {"400 to 700 nm": 16, "700 to 1350 nm": 5.3}, "mean_interband_ε2_from_800_to_2500_nm": 18}, "structure": {"cell": {"a": 3.873, "c": 11.173}, "sites": [["Ca", "2a", 0, 0, 0], ["Mn", "2c", 0, 0.5, 0.25], ["Fe", "2d", 0, 0.5, 0.75], ["P", "4e", 0, 0, 0.3636]], "relaxed_in": "r²SCAN", "starting_structure": "a calculated one from the Open Quantum Materials Database"}, "ground_state": {"method": "r²SCAN", "program": "dft", "energy_above_hull_meV_per_atom": 84, "magnetic_order": "ferrimagnetic", "kind_of_order_is_decided_in_this_method": false}, "notes_on_the_results": {"notes": ["The free electrons' plasma energy is 1.70 eV (1.7 across c and 1.6 along c). The mean ε₁ first rises through zero at 0.25 eV, but with an ε₂ of 20 that is too damped to count as a plasmon. The lowest zero that is sharp, or has little loss, is the plasmon at 17.79 eV. By axis, the lowest plasmons are: none under 8 eV (a zero at 0.26 eV is too damped) across c and 7.43 eV (a zero at 0.23 eV is too damped) along c.", "Up to 8 eV, the mean ε₂ of the transitions between bands has local peaks of 22 at 0.6 eV and 18 at 2.0 eV. It is already over 1 at 0.3 eV, the lowest energy that is looked at, so no onset is given. A clear window, in which it stays under 1 just above the plasmon, is looked for only where the plasmon lies under 5 eV.", "The absorption of a small sphere of it in water has no strong, clear peak between 0.5 and 5 eV, but rises to 43 μm² per μm³ by 5 eV. The sphere's plasmon needs ε₁ near −3.5 and a small ε₂.", "From 6.61 eV to 7.42 eV, ε₁ is negative for one polarisation and positive for another, and that is the widest of several such stretches. But to count as hyperbolic it has to be larger in size than ε₂ in both, and no such range is 0.05 eV wide. Within that stretch it comes nearest at 7.24 eV, where ε is 1.4 + 5.1i across c and −0.81 + 4.4i along c.", "The remaining notes are on the crystal's structure and ground state.", "The magnetic order is undecided, since the lowest states are too close to rank with confidence."]}, "run_times": {"this_property": ["r²SCAN single point with independent-particle optics (5 atoms, 1,176 k-points, 41 empty bands, k·p interpolation between the k-points, spin-polarised): 6.0 min on 4 vCPUs (AMD EPYC)."]}}